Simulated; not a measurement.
{"formula": "Ca2NiSn2", "space_group": "C2/m", "property": "relaxed structure and formation energy", "method": {"name": "r²SCAN", "program": "dft", "known_error": "On alloys and other crystals with few anions or none in our tests, it missed measured formation enthalpies by 0.05 eV per atom and volumes by 1.5% on average."}, "notes": ["A learned potential took the relaxation's first steps, and DFT finished it. No distortion of lower symmetry was looked for, except any that an order of spins or orbitals brings, so the crystal may be unstable against one.", "The values with spin–orbit coupling rest on a further run, with no atom moved. All the others leave it out.", "The hull is built from a list of measured and predicted phases of these elements, in the same method. Most of those were relaxed by a learned potential and then loosely by DFT, which in a few left the potential's cell as it was.", "In our tests the cohesive energies of 22 transition metals missed by 0.4 eV per atom on average, and a compound carries its elements' errors in proportion.", "The states at the Fermi level are averaged over about 0.1 eV.", "A label such as Ca1 counts that element's sites, in the structure's order.", "The formation energy is relative to fcc Ca, ferromagnetic fcc Ni and grey Sn.", "Our list of phases has no other structure of this formula, so none was compared.", "r²SCAN puts grey tin, the reference for Sn, about 0.1 eV per atom too far below white tin, the metal (against the real difference in Mehl et al., arXiv:2010.07168). So a metal's formation energy can be about 0.1 eV too high for each Sn atom, as our fit to measured intermetallics also finds, with a wide scatter. That changes its energy above the hull only where elemental Sn is a competing phase."], "structure": {"cell": {"a": 11.145, "b": 4.545, "c": 10.997, "beta": 117.95}, "sites": [["Ca", "4i", 0.0015, 0, 0.3343], ["Ca", "4i", 0.186, 0, 0.1093], ["Ni", "4i", 0.279, 0, 0.6483], ["Sn", "4i", 0.3364, 0, 0.438], ["Sn", "4i", 0.4876, 0, 0.1278]], "relaxed_in": "r²SCAN", "before_relaxation": {"source": "a calculated one from the Materials Cloud three-dimensional crystals database, as copied in the data set Massive Atomic Diversity", "space_group": "C2/m", "cell": {"a": 11.012, "b": 4.507, "c": 10.882, "beta": 117.86}, "sites": [["Ca", "4i", 0.0001, 0, 0.3339], ["Ca", "4i", 0.1865, 0, 0.1098], ["Ni", "4i", 0.2786, 0, 0.6496], ["Sn", "4i", 0.3369, 0, 0.4392], ["Sn", "4i", 0.4873, 0, 0.1282]]}}, "values": {"formation_energy_eV_per_atom": -0.602, "energy_above_hull_meV_per_atom": 0, "cohesive_energy_eV_per_atom": 3.67, "band_gap_eV": 0.0, "states_at_fermi_level_per_eV_per_atom": 0.48, "unenhanced_sommerfeld_coefficient_mJ_per_K2_per_mol_of_atoms": 1.12, "density_g_per_cm3": 5.08, "volume_Å3_per_atom": 24.6, "magnetic_order": "none", "formation_energy_with_spin_orbit_eV_per_atom": -0.603, "band_gap_with_spin_orbit_eV": 0.0, "states_at_fermi_level_with_spin_orbit_per_eV_per_atom": 0.48, "dimensions_of_bonding": 3, "is_polar": false, "nearest_neighbours_Å": {"Ni–Sn": 2.56, "Ca–Sn": 3.16}, "neighbours": {"Ca1": "7 Sn at 3.16 to 3.44 Å, 4 Ni (1 at 3.22, 2 at 3.28 and 1 at 3.39 Å) and 4 Ca (1 at 3.66, 1 at 3.89 and 2 at 3.94 Å)", "Ca2": "6 Sn at 3.19 to 3.31 Å, 2 Ni at 3.38 Å and 6 Ca at 3.69 to 4.02 Å", "Ni": "4 Sn (2 at 2.56, 1 at 2.61 and 1 at 2.67 Å) and 6 Ca at 3.22 to 3.39 Å", "Sn1": "3 Ni (2 at 2.56 and 1 at 2.67 Å), 6 Ca at 3.19 to 3.44 Å and 1 Sn at 3.24 Å", "Sn2": "1 Ni at 2.61 Å, 1 Sn at 2.95 Å and 7 Ca at 3.16 to 3.31 Å"}, "shortest_distances_of_other_pairs_Å": {"Ni–Ni": 3.77}, "lowest_mixture_of_other_formulas": [{"formula": "Ca3NiSn3", "space_group": "C2/m", "share_of_atoms": 0.933, "formation_energy_eV_per_atom": -0.645, "structure_is_from": "Alexandria"}, {"formula": "Ni", "share_of_atoms": 0.067}], "energy_above_that_mixture_meV_per_atom": 0}, "notes_on_the_results": {"notes": ["The relaxed crystal is itself among the listed phases, one from OQMD.", "No lower state came from starting with parallel or opposed spins."]}, "run_times": {"relaxation_and_ground_state": ["r²SCAN single point, 4 runs (10 atoms): from 8 s (162 k-points, light settings) to 48 s (40 k-points, spin-polarised) on 4 vCPUs (AMD EPYC), summing to 81 s.", "r²SCAN single point, 9 runs: from 7 s (10 atoms, 128 k-points, spin-polarised, light settings) to 1.8 min (20 atoms, 64 k-points, spin-polarised, light settings) on 16 vCPUs, summing to 6.8 min.", "r²SCAN relaxation (10 atoms, 192 k-points, 6 steps): 67 s on 16 vCPUs (AMD EPYC).", "r²SCAN single point with band energies (10 atoms, 240 k-points, bands at 278 k-points): 36 s on 16 vCPUs (AMD EPYC).", "r²SCAN single point with density of states (10 atoms, 100 k-points, 800-point k-mesh for the density of states): 9 s on 16 vCPUs (AMD EPYC).", "r²SCAN+SOC single point with density of states (10 atoms, 100 k-points, 800-point k-mesh for the density of states): 4.9 min on 16 vCPUs (AMD EPYC).", "Together these used 3.7 vCPU-hours."]}}